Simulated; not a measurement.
{"formula": "Na2CuZnF8", "space_group": "Cmmm", "property": "magnetic ground state among collinear orders", "method": {"name": "r²SCAN", "program": "dft", "known_error": "On oxides and halides that come out as metals without a U in our tests, it told rightly whether a magnet has a net moment or is an antiferromagnet in 25 of 44, and gave moments to 32 of 38 that have no magnetic order. Its competing phases and elements may have used any of our builds. Put on one zero, their energies agreed within 0.13 meV per atom in nine of ten, but about one magnetic run in fifty ended in another state."}, "notes": ["The moments are spins alone, and a site's is that within a sphere whose radius is about 0.4 of its atom's shortest bond.", "A label such as F1 counts that element's sites, in the structure's order.", "The polarisation is averaged over about 0.1 eV.", "Without a U, r²SCAN can turn an insulating oxide or halide with moments into a metal.", "r²SCAN can give a metal moments that are too large, or that the real one lacks, and can choose the wrong order."], "caution": "Some of these results are doubtful; see the notes after them.", "values": {"magnetic_order": "ferromagnetic", "kind_of_order_is_decided_in_this_method": false, "net_moment_μB_per_formula_unit": 1.0, "magnetisation_T": 0.078, "site_moments_μB": {"Cu": 0.99, "Zn": -0.2, "F1": 0.05, "F2": -0.12, "F3": 0.08}, "spin_polarisation_at_fermi_level_percent": 100, "whole_band_gap_of_the_insulating_spin_eV": 1.73, "list_of_orders": [{"order": "parallel spins", "energy_meV_per_magnetic_atom": 0}, {"order": "spins opposed in half of the Cu–Cu pairs at 4.90 Å, none at 6.23 Å and none at 6.76 Å", "energy_meV_per_magnetic_atom": 1.9}, {"order": "spins opposed in all of the Cu–Cu pairs at 4.90 Å, none at 6.23 Å and none at 6.76 Å", "energy_meV_per_magnetic_atom": 3.6}, {"order": "spins opposed in half of the Cu–Cu pairs at 4.90 Å, none at 6.23 Å and all at 6.76 Å", "energy_meV_per_magnetic_atom": 7.2}]}, "structure": {"cell": {"a": 6.762, "b": 7.089, "c": 6.234}, "sites": [["Na", "4k", 0, 0, 0.2477], ["Cu", "2b", 0.5, 0, 0], ["Zn", "2c", 0.5, 0, 0.5], ["F", "4g", 0.2329, 0, 0], ["F", "4h", 0.2289, 0, 0.5], ["F", "8n", 0, 0.325, 0.232]], "relaxed_in": "r²SCAN", "starting_structure": "a calculated one from the Alexandria database"}, "ground_state": {"method": "r²SCAN", "program": "dft", "energy_above_hull_meV_per_atom": 48}, "notes_on_the_results": {"notes": ["By their coarse meshes of k-points, the list's energies can be several meV off.", "The crystal's relaxation began in space group C2/m with 12 atoms in the primitive cell, and ended within 0.03 Å of the higher symmetry of space group Cmmm.", "The magnetic order is undecided, since the lowest states are too close to rank with confidence. One of them has opposed spins and no net moment, and the values are for another.", "This is the lowest state found from ten collinear starts. The list's distances and energies, per Cu, are from rougher runs with fewer k-points, on the structure relaxed from parallel spins. With the two compared states relaxed and with the full k-points, the best other state of short period (spins opposed in all of the pairs at 4.90 Å, none at 6.23 Å and none at 6.76 Å) lies 3.6 meV per Cu higher. An order that turns over less often, as with two layers up and two down, or unevenly, as with one spin in four, lies closer to parallel spins, at +2.1 meV per Cu with the full k-points, but isn't counted as the best other state. The list leaves out further states, from +31 up.", "The ground state's Fermi level lies about 0.2 eV below a gap of about 1.1 eV, with 1 hole between them for every 12 atoms. It is a half-metal, with its gap in the minority spin."]}}